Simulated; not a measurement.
{"formula": "ZrHI3", "space_group": "Ima2", "property": "refractive index and optical absorption", "method": {"name": "r²SCAN+rVV10 by independent particles, moved to HSE06's gap, without excitons, local fields, phonons or spin–orbit coupling", "program": "dft", "known_error": "In our tests on 54 crystals with direct gaps over 1.2 eV, it missed the refractive index measured below the gap by 3% on average, while Abbe numbers were about a quarter too high, and absorption near the edge was often only half the measured."}, "notes": ["Local fields would lower the index and the absorption most for light polarised perpendicular to its chains. If p, d or f levels of I form a band edge, spin–orbit coupling mixes them, which can brighten a weak or forbidden transition, though not one that parity forbids, and can shrink the spread between polarisations.", "The onsets share the error of HSE06's gap. In our tests on 150 semiconductors to which it gave 1 to 4 eV, HSE06 missed the measured gap by 0.3 eV on average, and was up to about 1 eV too narrow in ionic ones.", "Coordinates of k are in the reciprocal axes of the conventional cell.", "The remaining notes are on the crystal's structure and ground state.", "The gap of a halide in r²SCAN+rVV10 is typically 25 to 35% too narrow, by our tests.", "With spin–orbit coupling a gap in r²SCAN+rVV10 is usually too narrow, so it needn't be nearer the real one than the gap without."], "caution": "Some of these results are doubtful; see the notes after them.", "values": {"refractive_index_at_long_wavelengths": 2.05, "electronic_permittivity": 4.21, "refractive_index_at_589_nm": 2.21, "refractive_index_at_589_nm_by_polarisation": {"along a": 2.05, "along b": 2.39, "along c": 2.17}, "birefringence_at_long_wavelengths": 0.219, "birefringence_at_589_nm": 0.34, "abbe_number": null, "onset_of_direct_absorption_at_1_per_μm_eV": 2.84, "onset_above_band_gap_eV": 0.09, "onset_of_direct_absorption_at_10_per_μm_eV": 2.98, "direct_absorption_at_589_nm_per_μm": 0, "efficiency_of_an_ideal_solar_cell_0.5_μm_thick_by_direct_absorption_percent": 6.6}, "structure": {"cell": {"a": 14.013, "b": 9.38, "c": 6.392}, "sites": [["Zr", "4b", 0.25, 0.1746, 0], ["H", "4b", 0.25, 0.167, 0.3008], ["I", "4b", 0.25, 0.6099, 0.5975], ["I", "8c", 0.1081, 0.1295, 0.6669]], "relaxed_in": "r²SCAN+rVV10", "starting_structure": "a calculated one from the Alexandria database"}, "ground_state": {"method": "r²SCAN+rVV10", "program": "dft", "energy_above_hull_meV_per_atom": 52, "magnetic_order": "none"}, "notes_on_the_results": {"notes": ["Every transition is moved up by 0.55 eV, which makes the least direct gap 2.75 eV, as in HSE06. That is also its band gap.", "The transition across r²SCAN+rVV10's least direct gap, at the zone-boundary point k = (1, 0, 0), is forbidden or nearly so: its Kane energy 2|p|²/m is under 0.01 eV. The first transition at that point whose mean Kane energy is 1 eV or more lies 0.11 eV higher.", "Some polarisation reaches 1 per μm at 2.82 eV, and at 3.05 eV all of them do, a spread of 0.23 eV. By axis, it is first reached at 2.97 eV along a, 2.82 eV along b and 3.05 eV along c.", "Up to 10 eV, the mean ε₂, smoothed by 0.1 eV, has peaks of 5.8 at 4.1 eV, 5.1 at 5.0 eV, 3.9 at 6.0 eV and 3.4 at 6.7 eV.", "The mean index rises by 0.1687 from 656 to 486 nm, for an Abbe number of 7.2, which doesn't count, since the crystal absorbs at or near those wavelengths.", "Sunlight (AM1.5G) offers 3.6 mA/cm² above the band gap of 2.75 eV, of which a film 500 nm thick on a mirror, with no reflection at its front, absorbs 2.9. With only the radiative loss of a perfect absorber with that gap, a film's efficiency would be 6.6%.", "Spin–orbit coupling, which is left out, narrows the least direct gap by 0.11 eV, and may move the onsets by as much."]}, "run_times": {"this_property": ["HSE06 single point with band energies (10 atoms, 32 k-points, bands at 1 k-point): 21 s on 16 vCPUs (AMD EPYC).", "r²SCAN+rVV10 single point with independent-particle optics (10 atoms, 45 k-points, 144 bands, k·p interpolation between the k-points): 2.0 min on 4 vCPUs (Intel Xeon).", "r²SCAN+rVV10 single point with independent-particle optics (10 atoms, 45 k-points, 1 k-point for the optics, 33 empty bands): 1.9 min on 4 vCPUs (Intel Xeon).", "Together these used 21 vCPU-minutes."]}}